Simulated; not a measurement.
{"formula": "As2O5", "space_group": "P4_12_12", "property": "relaxed structure and ground state", "method": {"name": "BLYP", "program": "dft", "in_general": "The crystal is relaxed with density functional theory in a plane-wave PAW code, using BLYP, a GGA functional, with spin. DFT starts from a learned potential's guess (PET-MAD or PET-OMat) where that lies near the starting structure, and from the starting structure too where the guess goes far. A few collinear magnetic orders are tried wherever a moment survives, and the relaxation keeps the starting symmetry unless such an order lowers it. All this is at 0 K, for perfectly ordered crystals, without zero-point energy, spin–orbit coupling, a Hubbard U or long-range dispersion forces."}, "structure": {"cell": {"a": 8.845, "c": 4.757}, "sites": [["As", "4a", 0.0968, 0.0968, 0], ["As", "4a", 0.7164, 0.7164, 0], ["O", "4a", 0.4441, 0.4441, 0], ["O", "8b", 0.026, 0.755, 0.6716], ["O", "8b", 0.1556, 0.2641, 0.7684]], "relaxed_in": "BLYP", "starting_structure": "a measured one from the Crystallography Open Database", "before_relaxation": {"space_group": "P2_12_12_1", "cell": {"a": 4.626, "b": 8.45, "c": 8.646}, "sites": [["As", "4a", 0.116, 0.0326, 0.2836], ["As", "4a", 0.1216, 0.6525, 0.9015], ["O", "4a", 0.05, 0.0061, 0.4743], ["O", "4a", 0.0951, 0.3166, 0.5403], ["O", "4a", 0.1329, 0.1061, 0.7547], ["O", "4a", 0.1683, 0.5155, 0.3324], ["O", "4a", 0.2112, 0.2257, 0.251]]}}, "values": {"volume_Å3_per_atom": 13.29, "density_g_per_cm3": 4.1, "formation_energy_eV_per_atom": -0.956, "band_gap_eV": 1.15, "least_direct_gap_eV": 1.15, "magnetic_order": "none"}, "measured": ["Measured at an unlisted temperature, in space group P2_12_12_1: a = 4.626 Å, b = 8.450 Å and c = 8.646 Å (Jansen, Angewandte Chemie, 1977; COD 9012846). The relaxed volume is 10.1% larger. The relaxed crystal is more symmetric than the measured one: its cell's shape differs by strains of up to 1.4%, and its atoms are displaced by up to 0.21 Å."], "notes_on_the_results": {"notes": ["Relaxed As₂O₅: space group P4_12_12, 28 atoms in the primitive cell, 13.29 Å³ per atom, 4.10 g/cm³", "The crystal began in space group P2_12_12_1 with 28 atoms in the primitive cell, and ended within 0.03 Å of this higher symmetry.", "Neighbours: As1 has 6 O (2 at 1.84, 2 at 1.89 and 2 at 1.92 Å) [AsO₆ octahedron, angles 82 to 97°]. As2 has 4 O (2 at 1.71 and 2 at 1.74 Å) [AsO₄ tetrahedron, angles 99 to 118°]. O1 has 2 As at 1.84 Å (135° apart). O2 has 2 As at 1.74 and 1.89 Å (123° apart). O3 has 2 As at 1.71 and 1.92 Å (133° apart).", "Formation energy: −0.956 eV per atom, from grey As (space group R-3m) and O₂ molecules.", "Magnetism: no moments survive from a start with parallel spins.", "Band gap (BLYP): 1.15 eV, direct, at Γ."]}, "run_times": {"this_calculation": ["BLYP single point (28 atoms, 45 k-points, spin-polarised): 55 s on 4 vCPUs (AMD EPYC).", "BLYP relaxation, 2 runs (28 atoms): 9 s (108 k-points, 2 steps) and 10 s (45 k-points, 9 steps) on 16 vCPUs (AMD EPYC).", "BLYP relaxation (28 atoms, 24 k-points, 7 steps): 59 s on 4 vCPUs (AMD EPYC).", "BLYP single point with band energies (28 atoms, 24 k-points, bands at 52 k-points): 10 s on 16 vCPUs (AMD EPYC).", "BLYP single point with band energies (28 atoms, 24 k-points, bands at 4 k-points): 24 s on 4 vCPUs (AMD EPYC).", "Together these used 17 vCPU-minutes."]}}